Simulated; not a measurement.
{"formula": "HfZrN2", "space_group": "R-3m", "property": "surface energy and work function", "of": {"face": "(1 0 -1 4)", "termination": "HfZrN2, with HfZrN2 at 2.28 Å beneath it as cut"}, "method": {"name": "r²SCAN on a slab", "program": "dft", "known_error": "In our r²SCAN tests, work functions were 0.2 eV too low on average and up to 0.7 (37 faces of 16 crystals), and five elements' mean surface energies within 21% of measurement; compounds' are untested."}, "notes": ["The surface stress is rough: in our test on one face of a metal, it went from 0.8 to 1.9 N/m with the mesh and the thickness.", "The slab is bare and stoichiometric. A learned potential (PET-OMat) chose its cut and starting positions, from which r²SCAN relaxed it. A reconstruction may have been missed, and no other thickness was tried.", "The values leave out spin–orbit coupling."], "structure": {"cell": {"a": 3.216, "c": 15.854}, "sites": [["Hf", "3a", 0, 0, 0], ["Zr", "3b", 0, 0, 0.5], ["N", "6c", 0, 0, 0.2538]], "relaxed_in": "r²SCAN", "starting_structure": "a calculated one from the Materials Project", "slab": {"atoms": 28, "thickness_A": 16.0, "surface_cell": {"a": 3.22, "b": 6.46, "gamma": 90.0}}}, "values": {"surface_energy_J_per_m2": 1.62, "work_function_eV": 2.1, "tensile_surface_stress_averaged_over_directions_N_per_m": 4.0, "outer_atoms_move_out_from_slab_middle_A": {"N": 0.06, "Zr": -0.12, "Hf": -0.1}}, "ground_state": {"method": "r²SCAN", "program": "dft", "energy_above_hull_meV_per_atom": 50, "magnetic_order": "none"}, "notes_on_the_results": {"notes": ["The cut breaks 19.3 Hf–Zr (3.23 Å), 9.6 Hf–Hf (3.22 Å), 9.6 Hf–N (2.24 Å), 9.6 Zr–N (2.31 Å) and 9.6 Zr–Zr (3.22 Å) bonds per nm², for the two new faces together.", "The remaining notes are on the crystal's structure and ground state.", "The crystal lies 50 meV per atom above another structure of this formula, one from Alexandria in space group P6_3/mmc."]}, "run_times": {"this_property": ["The learned potential PET-OMat, first guess at the structure, which DFT may not use (4 atoms): 9 s on 4 vCPUs (Intel Xeon).", "The learned potential PET-OMat, screening and relaxations of candidate slabs, 3 runs (at most 112 atoms): from 26 s (1 face) to 95 s (13 faces) on 16 vCPUs, summing to 2.6 min.", "r²SCAN relaxation in a fixed cell (28 atoms, 72 k-points, cell with vacuum, 6 steps): 4 s on one H100 GPU.", "r²SCAN single point (28 atoms, 153 k-points, cell with vacuum): 47 s on 16 vCPUs (Intel Xeon).", "r²SCAN single point (4 atoms, 4,437 k-points): 50 s on 4 vCPUs (Intel Xeon 6975P-C).", "r²SCAN relaxation in a fixed cell, 5 runs (cell with vacuum): from 30 s (24 atoms, 84 k-points, 6 steps) to 2.2 min (48 atoms, 42 k-points, 6 steps) on 16 vCPUs (AMD EPYC), summing to 5.7 min.", "r²SCAN single point, 8 runs: from 19 s (24 atoms, 170 k-points, cell with vacuum) to 2.3 min (48 atoms, 90 k-points, cell with vacuum) on 16 vCPUs (AMD EPYC), summing to 6.4 min.", "r²SCAN single point (4 atoms, 4,080 k-points): 80 s on 4 vCPUs (AMD EPYC).", "Together these used 4.3 vCPU-hours and 4 s of an H100.", "These runs were for 6 cuts of its faces together."]}}